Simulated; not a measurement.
{"formula": "HgP2H4", "space_group": "Cc", "property": "electric field gradients and quadrupole couplings", "method": {"name": "r²SCAN", "program": "dft", "known_error": "These runs use's own PAW data, which differ from the ground state's."}, "notes": ["The gradients are for atoms at rest. Vzz is the tensor's principal value of largest size. A coupling is the size of eQVzz/h, for the isotope's tabulated quadrupole moment Q (Stone, IAEA, INDC(NDS)-0833, 2021). A site's number counts its element's sites in the structure's order.", "Spin–orbit coupling is left out, which can move the gradients at and beside Hg. In our tests it moved some heavy elements' by next to nothing, and Bi's in Bi₂Se₃ by over half.", "We haven't compared a gradient at Hg with measurement, so the known error doesn't cover it.", "Our tests had no ²H.", "The remaining notes are on the crystal's structure and ground state.", "In a crystal of molecules, the gap in r²SCAN was typically 35 to 45% narrower than by G₀W₀ in our tests."], "caution": "The crystal's structure or ground state is in some doubt; see the notes after the results.", "structure": {"cell": {"a": 5.644, "b": 14.16, "c": 6.767, "beta": 106.78}, "sites": [["Hg", "4a", 0, 0.0498, 0], ["P", "4a", 0.0027, 0.3228, -0.007], ["P", "4a", 0.1021, 0.1893, 0.4737], ["H", "4a", -0.0372, 0.3532, 0.786], ["H", "4a", 0.0224, 0.4168, 0.0704], ["H", "4a", 0.1039, 0.2898, 0.4856], ["H", "4a", 0.148, 0.1791, 0.6905]], "relaxed_in": "r²SCAN", "starting_structure": "a calculated one from the Alexandria database"}, "values": {"sites": {"Hg": {"Vzz_1e21_V_per_m2": 4.46, "asymmetry": 0.74, "Vzz_axis": "at 80° to the line to its nearest atom, an H", "isotope": "201Hg", "quadrupole_coupling_size_MHz": 41.8, "highest_NQR_line_MHz": 22.7}, "P1": {"Vzz_1e21_V_per_m2": -9.18, "asymmetry": 0.17}, "P2": {"Vzz_1e21_V_per_m2": -9.5, "asymmetry": 0.16}, "H1": {"Vzz_1e21_V_per_m2": 1.63, "asymmetry": 0.05, "isotope": "2H", "quadrupole_coupling_size_MHz": 0.113, "highest_NQR_line_MHz": 0.086}, "H2": {"Vzz_1e21_V_per_m2": 1.63, "asymmetry": 0.07, "isotope": "2H", "quadrupole_coupling_size_MHz": 0.112, "highest_NQR_line_MHz": 0.086}, "H3": {"Vzz_1e21_V_per_m2": 1.6, "asymmetry": 0.06, "isotope": "2H", "quadrupole_coupling_size_MHz": 0.111, "highest_NQR_line_MHz": 0.085}, "H4": {"Vzz_1e21_V_per_m2": 1.62, "asymmetry": 0.07, "isotope": "2H", "quadrupole_coupling_size_MHz": 0.112, "highest_NQR_line_MHz": 0.086}}}, "ground_state": {"method": "r²SCAN", "program": "dft", "energy_above_hull_meV_per_atom": 46, "magnetic_order": "none"}, "notes_on_the_results": {"notes": ["The remaining notes are on the crystal's structure and ground state.", "The crystal's relaxation moved far from the starting structure.", "Started from a learned potential's guess instead, DFT relaxes the crystal into another form, with space group Cc and 17.55 Å³ per atom, which is 4 meV per atom lower."]}, "run_times": {"this_property": ["r²SCAN single point with electric field gradients (14 atoms, 160 k-points): 39 s on 4 vCPUs (Intel Xeon)."]}}